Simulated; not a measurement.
{"formula": "ZnSe", "space_group": "P6_3mc", "property": "barrier to an ion's migration", "of": {"ion": "Zn", "charge": 2, "mechanism": "interstitial", "path": "the easiest"}, "method": {"name": "HSE06 in a supercell, on paths from nudged elastic bands in the learned potential PET-MAD", "program": "The DFT code, with UPET 0.3.1 and ASE 3.30 for the paths", "known_error": "In our tests on 21 barriers of charged defects in insulators, nearly all of them vacancies, HSE06 missed the measured one by 0.16 eV on average and was too low in 17, where r²SCAN missed by 0.13 eV."}, "notes": ["The barrier is the least energy, above the lowest form of one isolated interstitial, at which the hops that were found join into an endless path. The energy to make the interstitial, its binding to other defects, and zero-point motion are left out.", "The supercell has 48 atoms and repeats every 10.4 Å, with the crystal's lattice held. The interstitial is made by adding Zn²⁺, against a uniform background charge, so no polaron goes with it. The lattice is r²SCAN's, and HSE06's own could give another barrier. The potential has no notion of charge, so its own energies may be those of another charge.", "The potential's own figures and the hops' lengths come from structures that the learned potential PET-MAD relaxed and DFT didn't. The potential was trained on r²SCAN, and has no notion of charge.", "HSE06 samples the supercell's whole zone with one special k-point.", "The limiting hop is that of DFT's path, and needn't be the one that sets the potential's own barrier.", "Within one search, any second potential only recalculates the energies, with no atom moved, and its figures aren't given here.", "The search follows a limited number of forms and hops, and can miss a lower path.", "Fixed settings of the search for hops, unless a run says otherwise: BFGS relaxes the defect's forms to 0.015 eV/Å or for 150 steps, whichever comes first. Each hop is first relaxed halfway along, in up to 5 of the roomiest ways past the atoms in between. Only hops that may bear on a barrier, and a few more, get a band, by one of those ways. Another way gets one only if its middle lies below that band's top, so a lower way can be missed. A band starts with 5 to 9 images between its ends, and has springs of 1 eV/Å² and the improved tangent. FIRE moves it to 0.3 eV/Å or for 25 steps, and then, with its top image climbing and looser limits for the others, to 0.04 eV/Å or for 80 steps. A band that passes a resting place is split there. A top image that hasn't settled is then moved on its own, by BFGS. A hop is given up if its ends relax to other places, if over 0.12 eV/Å is left on its top image, or if an atom jumps over 2.2 Å between images. In a larger cell BFGS relaxes each form and saddle to 0.01 eV/Å or for 110 steps, with a saddle kept from moving along its band. Any band still running 120 minutes into the search is stopped, and so is any relaxation at 180 minutes.", "Fixed settings of DFT's correction of a hop: it takes up to 10 quasi-Newton steps, which start from the potential's force constants and move no atom over 0.2 Å. They end once the next is predicted to change the energy by under 0.02 eV, or 0.06 after the last that is allowed, and that change is added. A saddle whose first forces reach 0.15 eV/Å (rms) is also tested by a step off it, if any step is left. HSE06 takes its own such steps after the semilocal functional's, from that one's geometry and force constants wherever it has settled the cell.", "The remaining notes are on the crystal's structure and ground state.", "The gap in r²SCAN is typically 20 to 30% too narrow, by our tests."], "caution": "Some of these results are doubtful; see the notes after them.", "structure": {"cell": {"a": 4, "c": 6.57}, "sites": [["Zn", "2b", "1/3", "2/3", 0], ["Se", "2b", "1/3", "2/3", 0.374]], "relaxed_in": "r²SCAN", "starting_structure": "a measured one from the Crystallography Open Database"}, "values": {"barrier_eV": 0.19, "path_crosses_the_crystal": "in the ab plane", "hops_calculated_in_DFT": [{"between": "form A and form B", "length_Å": 2.31, "saddle_above_the_lowest_form_eV": 0.19}, {"between": "form A and form A", "length_Å": 3.28, "direction": "along c", "saddle_above_the_lowest_form_eV": 0.21}, {"between": "form A and form B", "atoms_move_by_Å": [2.59, 1.92], "saddle_above_the_lowest_form_eV": 0.27}, {"between": "form A and form A", "atoms_move_by_Å": [3.13, 2.59], "saddle_above_the_lowest_form_eV": 0.28}], "energy_above_the_lowest_form_eV": {"form A": 0.0, "form B": 0.08}, "neighbours_of_the_moving_ion": {"at_the_limiting_saddle": "3 Se at 2.37 Å and 3 Zn at 2.54 to 2.70 Å", "nearest_other_atom_there": "Se at 3.37 Å", "nearest_Se_there_had_they_not_moved": "2.30 to 2.34 Å"}, "by_the_learned_potential_alone": {"barrier_without_size_correction_eV": null, "energies_along_the_limiting_hop_without_size_correction_eV": [0.0, 0.12, 0.28, 0.35, 0.36, 0.3, 0.23], "limiting_hop_bows_by_Å": 0.0}}, "ground_state": {"method": "r²SCAN", "program": "dft", "energy_above_hull_meV_per_atom": 0, "magnetic_order": "none"}, "notes_on_the_results": {"notes": ["As the potential relaxes it in this supercell, without DFT, the interstitial can rest in several forms. Form A is at (0.00, 0.00, 0.18), with 6 Se at 2.66 to 3.08 Å and 3 Zn at 2.69 Å. Form B, which is 0.22 eV higher, is at (0.67, 0.33, 0.21), with 4 Se at 2.35 to 2.52 Å and 1 Zn at 2.39 Å.", "The barrier isn't corrected for the strain between the defect and its periodic copies, which is often worth 0.1 eV. The potential's correction, from a cell of 192 atoms (17.3 Å), wasn't applied, since its energies shift there against each other by up to 0.25 eV, which is more than strain would explain, so the cell's size may matter more than usual.", "For comparison, r²SCAN by the DFT code puts the limiting saddle 0.12 eV above the same form of the interstitial, in the same supercell, where HSE06 has 0.19.", "On the interstitial and the saddle as r²SCAN had relaxed them, HSE06 found forces of 0.03 and 0.02 eV/Å (rms), for which the change from relaxing, under 0.02 eV, was only estimated.", "Of 13 candidate hops, the potential has a finished band for 9. Those with no finished band include one from form B to form B, in which 2 atoms move, by 2.68 and 2.68 Å, whose roughly relaxed middle lies at 0.61 eV.", "HSE06's barrier was sought only for the easiest path. In the semilocal functional, the easiest path takes 0.12 eV, and joining hops into one network in all three directions takes 0.17 eV, by a calculation that rests partly on structures which only the potential relaxed.", "The potential's own barrier has no value, since the interstitial's forms shift against each other by 0.22 eV between supercells of 48 and 192 atoms. Taken as they stand, its energies give 0.34 eV in this supercell."]}, "run_times": {"this_property": ["HSE06 single point, 8 runs: from 8 s (4 atoms, 75 k-points) to 71 s (49 atoms, 1 k-point, charged cell) on 16 vCPUs (AMD EPYC), summing to 7.0 min.", "r²SCAN single point, 19 runs: from 5 s (4 atoms, 75 k-points) to 30 s (49 atoms, 1 k-point, charged cell) on 4 vCPUs (AMD EPYC), summing to 7.6 min.", "The learned potential PET-MAD, relaxations and nudged elastic bands for an interstitial's hops, then single points of the smaller cell in PET-OMat (49 atoms, at least 9 paths, minima and saddles relaxed again with 193 atoms): 9.5 min on 16 vCPUs (AMD EPYC).", "The learned potential PET-MAD, finite-difference Hessian to precondition DFT's steps, 6 runs (49 atoms): 25 to 31 s each on 4 vCPUs (Intel Xeon), summing to 2.8 min.", "Together these used 5.1 vCPU-hours."]}}